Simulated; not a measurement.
{"formula": "SrZnOS", "space_group": "Cmcm", "property": "refractive index and optical absorption", "method": {"name": "r²SCAN by independent particles, moved to HSE06's gap, without excitons, local fields, phonons or spin–orbit coupling", "program": "dft", "known_error": "In our tests on 54 crystals with direct gaps over 1.2 eV, it missed the refractive index measured below the gap by 3% on average, while Abbe numbers were about a quarter too high, and absorption near the edge was often only half the measured."}, "notes": ["The onsets share the error of HSE06's gap. In our tests on 150 semiconductors to which it gave 1 to 4 eV, HSE06 missed the measured gap by 0.3 eV on average, and was up to about 1 eV too narrow in ionic ones.", "The remaining notes are on the crystal's structure and ground state.", "The gap in r²SCAN is typically 20 to 30% too narrow, by our tests."], "values": {"refractive_index_at_long_wavelengths": 2.12, "electronic_permittivity": 4.49, "refractive_index_at_589_nm": 2.19, "refractive_index_at_589_nm_by_polarisation": {"along a": 2.27, "along b": 2.19, "along c": 2.1}, "birefringence_at_long_wavelengths": 0.151, "birefringence_at_589_nm": 0.17, "abbe_number": 24, "onset_of_direct_absorption_at_1_per_μm_eV": 3.88, "onset_above_band_gap_eV": 0.26, "onset_of_direct_absorption_at_10_per_μm_eV": 4.89, "direct_absorption_at_589_nm_per_μm": 0, "efficiency_of_an_ideal_solar_cell_0.5_μm_thick_by_direct_absorption_percent": 0.4}, "structure": {"cell": {"a": 3.827, "b": 12.439, "c": 5.908}, "sites": [["Sr", "4c", 0, 0.3972, 0.25], ["Zn", "4c", 0, 0.1043, 0.25], ["O", "4a", 0, 0, 0], ["S", "4c", 0, 0.7033, 0.25]], "relaxed_in": "r²SCAN", "starting_structure": "a calculated one from the Open Quantum Materials Database"}, "ground_state": {"method": "r²SCAN", "program": "dft", "energy_above_hull_meV_per_atom": 26, "magnetic_order": "none"}, "notes_on_the_results": {"notes": ["Every transition is moved up by 0.64 eV, which makes the least direct gap 3.63 eV, as in HSE06. That is also its band gap.", "The transition across r²SCAN's least direct gap, at Γ, is allowed: its Kane energy 2|p|²/m is 1.91 eV, as a mean over polarisations (0.00 along a, 0.00 along b and 5.7 along c).", "Some polarisation reaches 1 per μm at 3.66 eV, and at 4.42 eV all of them do, a spread of 0.76 eV. By axis, it is first reached at 4.05 eV along a, 4.42 eV along b and 3.66 eV along c.", "Up to 11 eV, the mean ε₂, smoothed by 0.1 eV, has peaks of 7.6 at 6.3 eV and 7.0 at 7.6 eV.", "The remaining notes are on the crystal's structure and ground state.", "The crystal lies 26 meV per atom above another structure of this formula, one from OQMD in space group P6_3mc."]}, "run_times": {"this_property": ["HSE06 single point (8 atoms, 72 k-points): 13 s on 16 vCPUs (Intel Xeon).", "r²SCAN single point with independent-particle optics (8 atoms, 144 k-points, 73 bands, k·p interpolation between the k-points): 76 s on 4 vCPUs (Intel Xeon).", "r²SCAN single point with independent-particle optics (8 atoms, 144 k-points, 1 k-point for the optics, 25 empty bands): 25 s on 4 vCPUs (Intel Xeon).", "Together these used 10 vCPU-minutes."]}}